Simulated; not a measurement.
{"film": "amorphous InGaZnO₄ (cooled at 270 K/ps)", "defect": "one H in an oxygen vacancy", "method": "Plane-wave PAW DFT in VASP 6.6.1, with the potentials In_d, Ga_d_GW, Zn, O and H, at 450 eV, in a periodic amorphous cell of about 72 metal atoms, made self-consistent at the one k-point (¼, ¼, ¼). Each run begins with a rough one in PBEsol, which in a charged cell gives a BRMIX warning, as it starts from neutral atoms. Every run is a single point at a structure that r²SCAN relaxed in our DFT code, in a cell that a learned potential had quenched. A defect's structure is a minimum from a search about one site. It needn't be the lowest there, nor its charge the stable one. The cell has one defect for about 100 O, and a uniform background cancels any charge. Its O are matched to the perfect film's by the least movement, which also names any vacant site, and a distance from the defect is from the nearest of that site and its H. r²SCAN and LAK are meta-GGAs, and HSE06 is a screened hybrid. A quadrupole coupling, as NMR sees it, is C_Q = eQV_zz/h, where V_zz is the largest principal value in size of the electric field gradient at the nucleus, with the atoms at rest and no spin. η is that tensor's asymmetry, from 0 to 1, and near 1 the sign of C_Q means little. Q is 2.85783 for ²H, −25.58 for ¹⁷O, 772 for ¹¹⁵In, 107 for ⁷¹Ga and 122 for ⁶⁷Zn, in mb (Pyykkö, Mol. Phys. 116, 1328, 2018), the last good to 8%. The cores are frozen, so their polarisation is left out. The atoms described are any H, any hydroxyl's O, the nearest metal to any H on metal and, where electrons are trapped, the nearby metal or pair of metals whose spheres gain most s electrons in r²SCAN. Beside an H, those must also match the metals that hold the electrons in our DFT code. If that leaves no O or no metal, the most changed one is added, which is that within 4 Å whose 1s level the defect moves most, up or down. In, Ga and Zn count as bonded to O within 2.65, 2.35 and 2.5 Å, and to H within 2.45, 2.2 and 2.25, and H to O within 1.3.", "film's_making": "The film is modelled by 8 cubic, periodic and stoichiometric cells of 168 atoms, with no surface and no hydrogen of their own. A learned potential cooled each from a melt, at 270 K/ps from 1,900 to 700 K, at no pressure. r²SCAN relaxed the cells to zero pressure, though a cube keeps a shear stress of about 1 GPa, and aged them: it put a vacancy (neutral, and +2) or a proton at each O, or a hydride beside each metal atom, relaxed, undid that and relaxed again, and kept any form that was over 0.04 eV lower with no O–O or metal–metal bond. A wider search can still find lower ones. A sputtered or ALD film isn't made so, and its structure may differ.", "known_errors": "Against PySCF's r²SCAN with all electrons in 11 small molecules, the gradients at In, Ga and Zn were on average 10 to 12% too small with the usual potentials, and 2 to 4% with semicore ones, which free the next s and p shells. With either they were about 4% too small at O, and 3% too large at H. In four cells of amorphous InGaZnO₄, semicore potentials raised In's by 10%, Ga's by 9% and Zn's by 4%. No value here is corrected for that. In five defects' cells with the usual potentials, a cutoff of 600 eV or four k-points moved an element's in r²SCAN by under 1% on average. No larger cell was tried, and no second code has repeated a film.", "lab_check": "Against seven measured couplings of Zn, Ga and O in crystalline oxides and hydroxides, r²SCAN's median miss was 20%, which misses our bar of 15%, LAK's 20% and HSE06's 18%. r²SCAN's were 20 to 26% too small at three Ga, 43% at the one Zn, and up to 17% too large at three O. With semicore potentials, which we tried afterwards, its median miss was 18%. We found none at In or H, or in a film.", "series": "Quadrupole couplings: single H atoms in oxygen vacancies in amorphous InGaZnO₄ (cooled at 270 K/ps)", "cell": {"name": "cell 2, site 133", "atoms_with_no_defect": "In24 Ga24 Zn24 O96", "side_Å": 13.05, "film's_density_g/cm³": 5.75}, "charge": "+1", "hydrogen_is": "H on metal", "metals_about_the_vacant_site_in_the_perfect_film": "InZn2", "atoms_within_4_Å_of_the_defect_or_described_below,_by_their_numbers_in_this_cell,_xyz_in_Å": "the vacant site: 3.50 -1.08 -1.67; H 167: 0.00 0.00 0.00; Zn 51: 0.16 1.37 0.89; Zn 56: 2.21 -1.58 -0.54; Ga 46: -0.04 -0.40 -1.75; O 151: 3.76 -2.80 -1.07; O 142: 1.87 0.09 -1.63; In 15: 2.53 -0.53 -3.58; Zn 57: 4.54 0.93 -1.47; O 127: 0.38 -2.17 -1.24; O 83: 4.44 -1.31 -4.08; O 77: -1.69 1.40 1.43; O 85: -1.60 0.53 -2.08; O 146: 6.00 -0.08 -2.00; In 19: 5.85 -2.19 -2.60; O 94: 2.37 -3.06 -3.42; O 98: 3.57 1.51 -3.11; Zn 60: -2.21 -0.62 1.91; Zn 61: 1.55 -0.74 2.47; O 81: 1.58 1.23 2.32; O 114: 1.00 2.91 -0.10; O 165: 2.84 -1.61 1.30; Ga 45: 3.44 -4.12 -2.30; O 90: -1.81 -2.32 1.08; O 115: -0.45 -0.98 3.01; In 22: -2.82 1.45 -0.46; Zn 64: 3.49 -3.42 0.81; O 101: 5.63 -0.35 0.96; O 118: 0.42 -1.09 -3.55; O 73: 3.87 2.24 -0.29; In 1: 1.99 2.37 -1.93; O 124: 4.98 -4.00 -3.38; O 95: -3.69 -0.55 0.17; Zn 50: -0.39 -2.97 2.30; Ga 38: 0.57 -3.07 -3.04; O 100: -5.95 -2.35 -0.90; O 156: -1.78 3.10 -1.61; In 2: -0.87 -3.81 -0.42; Zn 49: 5.03 0.21 -5.10", "about_this_form": ["The film doesn't go back once this defect is undone, so its changes include a lasting rearrangement."], "nuclei": [{"nucleus": "²H of atom 167", "is": "an H on metal", "neighbours_(and_how_many_O_each_metal_has)": "Zn at 1.65 Å (3 O), Ga at 1.80 Å (4 O); nearest O at 2.48 and 2.53 Å", "C_Q_MHz": {"r²SCAN": 0.069, "LAK": 0.072, "HSE06": 0.072}, "η": {"r²SCAN": 0.16, "LAK": 0.15, "HSE06": 0.17}}, {"nucleus": "¹⁷O of atom 151", "is": "the most changed O within 4 Å", "neighbours_(and_how_many_O_each_metal_has)": "Ga at 1.84 Å (4 O), Zn at 1.99 Å (4 O), Zn at 2.04 Å (4 O)", "from_the_defect_Å": 1.84, "in_the_perfect_film": "Ga at 1.78 Å (4 O), Zn at 1.92 Å (4 O), In at 2.16 Å (6 O)", "moved_from_there_Å": 1.38, "in_the_perfect_film_in_r²SCAN": {"C_Q_MHz": 4.54, "η": 0.39}, "C_Q_MHz": {"r²SCAN": 2.69, "LAK": 2.62, "HSE06": 2.75}, "η": {"r²SCAN": 0.92, "LAK": 0.91, "HSE06": 0.92}}, {"nucleus": "⁶⁷Zn of atom 51", "is": "the nearest metal to an H on metal", "neighbours": "O at 1.93, 2.01 and 2.02 Å; H at 1.65 Å; nearest metal Zn at 2.98 Å", "from_the_defect_Å": 1.65, "in_the_perfect_film": "O at 1.90, 1.98, 2.02 and 2.05 Å; nearest metal In at 2.98 Å", "moved_from_there_Å": 0.17, "in_the_perfect_film_in_r²SCAN": {"C_Q_MHz": -19.5, "η": 0.67}, "C_Q_MHz": {"r²SCAN": -13.6, "LAK": -13.7, "HSE06": -14.0}, "η": {"r²SCAN": 0.67, "LAK": 0.69, "HSE06": 0.71}}], "other_atoms_within_4_Å": {"columns": "the atom (and its neighbours), its distance from the defect in Å, C_Q in MHz in the perfect film in r²SCAN, the same here in r²SCAN, LAK and HSE06, and η here in r²SCAN", "rows": ["Zn 56 (4 O) 1.78 25.8 -19.9 -20.3 -20.7 0.48", "Ga 46 (4 O and 1 H, was 4 O) 1.80 23.5 -21.5 -21.6 -22.6 0.65", "O 142 (In2GaZn, was InGaZn2) 2.00 -1.28 -2.44 -2.40 -2.43 0.21", "In 15 (6 O) 2.21 -270 -211 -208 -222 0.90", "Zn 57 (3 O, was 5 O) 2.27 -21.7 48.2 49.0 48.8 0.56", "O 127 (InGa2Zn) 2.53 1.78 1.76 1.71 1.75 0.09", "O 83 (In3Zn) 2.60 2.04 1.88 1.81 1.93 0.70", "O 77 (InGaZn2) 2.62 2.81 -3.24 -3.10 -3.42 0.94", "O 85 (InGa2Zn, was InGaZn) 2.67 -4.05 -3.81 -3.59 -3.97 0.70", "O 146 (In2Zn2) 2.72 -2.43 -2.27 -2.21 -2.34 0.93", "In 19 (5 O) 2.77 298 245 242 258 0.65", "O 94 (In2Ga2) 2.87 4.40 3.64 3.42 3.81 0.15", "O 98 (In2Zn2) 2.97 3.20 1.89 1.84 1.97 0.80", "Zn 60 (5 O, was 4 O) 2.99 23.2 -27.9 -28.3 -29.2 0.56", "Zn 61 (4 O) 3.01 20.5 22.9 23.3 23.2 0.14", "O 81 (InGaZn2) 3.06 3.12 2.12 1.90 2.28 0.69", "O 114 (In3Zn) 3.08 2.76 -1.97 -1.85 -2.08 0.90", "O 165 (Zn4) 3.09 2.89 4.04 3.77 4.21 0.46", "Ga 45 (4 O) 3.11 -17.5 -20.1 -20.0 -21.2 0.33", "O 90 (InGaZn2) 3.13 3.57 3.88 3.61 4.03 0.54", "O 115 (GaZn3, was GaZn2) 3.19 3.52 -3.79 -3.68 -3.91 0.50", "In 22 (6 O) 3.20 -144 -111 -109 -116 0.79", "Zn 64 (4 O) 3.41 24.7 -23.5 -23.7 -24.6 0.26", "O 101 (InGaZn, was InGaZn2) 3.47 2.94 3.93 3.56 4.16 0.66", "O 118 (In2Ga2) 3.61 2.84 1.74 1.65 1.81 0.68", "O 73 (In2Zn2) 3.61 4.35 4.20 4.00 4.28 0.93", "In 1 (6 O) 3.64 -239 -172 -171 -182 0.96", "O 124 (In3Ga) 3.69 3.08 2.15 1.94 2.22 0.51", "O 95 (In2GaZn, was In2Ga) 3.73 5.56 5.16 4.84 5.41 0.44", "Zn 50 (4 O) 3.78 25.8 32.0 32.7 32.2 0.23", "Ga 38 (5 O) 3.80 -10.8 13.7 13.7 14.2 0.74", "O 100 (In2Ga) 3.90 3.29 3.83 3.52 4.04 0.31", "O 156 (In2GaZn) 3.92 2.57 2.43 2.30 2.55 0.74", "In 2 (6 O) 3.93 -240 -213 -211 -226 0.59", "Zn 49 (3 O) 3.97 53.2 38.2 39.0 38.7 0.58"]}, "run_times": ["r²SCAN ground state, with core levels and field gradients, in VASP, 2 runs (168 atoms): 722 to 799 s each on 16 vCPUs (AMD EPYC, Intel Xeon).", "LAK ground state, with core levels and field gradients, in VASP (168 atoms): 939 s on 16 vCPUs (AMD EPYC).", "HSE06 ground state, with core levels and field gradients, in VASP (168 atoms): 3,819 s on 16 vCPUs (AMD EPYC)."]}